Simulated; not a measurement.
{"formula": "CuAg2", "space_group": "I4/mmm", "property": "plasma frequency and Fermi velocity", "method": {"name": "r²SCAN", "program": "The DFT code and BoltzTraP2 26.3.1", "known_error": "In our tests on 28 metals, its plasma frequencies missed the measured ones by 13% in the median and were mostly too high, most of all in the magnets Fe and FeSn, at 1.7 and 2.6 times the measured."}, "notes": ["BoltzTraP2 interpolated the bands from 2467 irreducible k-points. The sums over the Fermi surface are at 300 K, without spin–orbit coupling. The plasma frequency is Drude's, unscreened. All electrons are taken to have one mean free path λ, which isn't calculated. Correlations that make electrons heavier are left out."], "structure": {"cell": {"a": 2.887, "c": 33.161}, "sites": [["Cu", "2a", 0, 0, 0], ["Cu", "4e", 0, 0, 0.4586], ["Ag", "4e", 0, 0, 0.0941], ["Ag", "4e", 0, 0, 0.2189], ["Ag", "4e", 0, 0, 0.3434]], "relaxed_in": "r²SCAN", "starting_structure": "a calculated one from the Open Quantum Materials Database"}, "values": {"plasma_frequency_eV": 8.5, "rms_fermi_velocity_1e5_m_per_s": 12.5, "resistivity_times_mean_free_path_1e-16_ohm_m2": 8.79, "lowest_plasma_frequency_eV": 8.43, "highest_plasma_frequency_eV": 8.62, "resistivity_times_mean_free_path_along_best_axis_1e-16_ohm_m2": 8.61, "resistivity_times_mean_free_path_along_worst_axis_1e-16_ohm_m2": 9.17}, "ground_state": {"method": "r²SCAN", "program": "dft", "energy_above_hull_meV_per_atom": 40, "magnetic_order": "none"}, "notes_on_the_results": {"notes": ["The plasma frequency is 8.43 eV in the ab plane and 8.62 along c, with a root mean square of 8.50. On their own k-mesh, these sums have 0.27 states per eV and atom at the Fermi level.", "The resistivity times λ is 8.61 × 10⁻¹⁶ Ω m² in the ab plane and 9.17 along c, with a harmonic mean of 8.79."]}, "run_times": {"this_property": ["r²SCAN single point with band energies (9 atoms, 400 k-points, bands at 65 k-points): 19 s on 4 vCPUs (AMD EPYC).", "r²SCAN single point with band energies, 11 runs (9 atoms, 400 k-points): from 11 s (bands at 165 k-points) to 34 s (bands at 320 k-points) on 16 vCPUs, summing to 3.5 min.", "BoltzTraP2, band interpolation and Boltzmann transport, 5 runs (9 atoms, 9 bands): from 12 s (65 irreducible k-points) to 81 s (2,467 irreducible k-points) on 4 vCPUs (AMD EPYC), summing to 2.4 min.", "Together these used 66 vCPU-minutes."]}}